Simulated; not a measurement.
{"formula": "La12Co6Bi", "space_group": "Im-3", "property": "Bader charges", "method": {"name": "r²SCAN, with Bader's analysis of the density", "program": "our DFT code", "known_error": "In our tests on over 100 crystals, our DFT code's and VASP's mean charges of an element differed by 0.01 e in the median, and by about 0.3 e at most, in perchlorates, where our DFT code's match a calculation with all the electrons."}, "notes": ["A Bader charge is not an oxidation state: in a salt it's usually smaller, and in an alloy it also counts how the atoms share the space.", "Our own script averages the atoms' charges, and gives any maximum of the density on a bond between two like atoms of a non-metal or metalloid to those atoms.", "Electrons between the atoms, as in an electride, count as an atom's unless the density has a maximum there.", "The values leave out spin–orbit coupling.", "The remaining notes are on the crystal's structure and ground state.", "r²SCAN puts the magnetic metals Cr, Fe and Co too low in energy beside many of their compounds, so one that has been made can seem unstable, most of all where that element is among its competing phases.", "r²SCAN can give a metal moments that are too large, or that the real one lacks, and can choose the wrong order."], "caution": "The crystal's structure or ground state is in some doubt; see the notes after the results.", "values": {"mean_charges_e": {"La": 0.88, "Co": -1.37, "Bi": -1.72}, "mean_basin_volumes_Å3": {"La": 28.5, "Co": 22.8, "Bi": 50.2}, "electrons_outside_the_atoms_per_formula_unit": 0.62}, "structure": {"cell": {"a": 10.235}, "sites": [["La", "24g", 0, 0.1936, 0.3132], ["Co", "12e", 0.1111, 0, 0.5], ["Bi", "2a", 0, 0, 0]], "relaxed_in": "r²SCAN", "starting_structure": "a calculated one from the Alexandria database"}, "ground_state": {"method": "r²SCAN", "program": "our DFT code", "energy_above_hull_meV_per_atom": 64, "magnetic_order": "ferrimagnetic"}, "notes_on_the_results": {"notes": ["The density has maxima away from the nuclei, whose 0.62 electrons per formula unit belong to no atom.", "The remaining notes are on the crystal's structure and ground state.", "A non-collinear magnetic order, of which none was calculated, is likely to be lower."]}, "run_times": {"this_property": ["Our DFT code, r²SCAN single point with Bader charges (19 atoms, 6×6×6 k-mesh, spin-polarised): 2.7 min on 16 vCPUs (AMD EPYC)."]}}